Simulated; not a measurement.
{"formula": "RbTl3Br8", "space_group": "C2/m", "property": "refractive index and optical absorption", "method": {"name": "r²SCAN+rVV10 by independent particles, moved to HSE06's gap, without excitons, local fields, phonons or spin–orbit coupling", "program": "dft", "known_error": "In our tests on 54 crystals with direct gaps over 1.2 eV, it missed the refractive index measured below the gap by 3% on average, while Abbe numbers were about a quarter too high, and absorption near the edge was often only half the measured."}, "notes": ["If p, d or f levels of Tl form a band edge, spin–orbit coupling mixes them, which can brighten a weak or forbidden transition, though not one that parity forbids, and can shrink the spread between polarisations.", "The onsets share the error of HSE06's gap. In our tests on 150 semiconductors to which it gave 1 to 4 eV, HSE06 missed the measured gap by 0.3 eV on average, and was up to about 1 eV too narrow in ionic ones.", "Coordinates of k are in the reciprocal axes of the conventional cell.", "The remaining notes are on the crystal's structure and ground state.", "The gap of a halide in r²SCAN+rVV10 is typically 25 to 35% too narrow, by our tests."], "caution": "The crystal's structure or ground state is in some doubt; see the notes after the results.", "values": {"refractive_index_at_long_wavelengths": 1.96, "electronic_permittivity": 3.83, "refractive_index_at_589_nm": 2.08, "refractive_index_at_589_nm_by_polarisation": {"at 25° from a": 2.04, "along b": 2.06, "at 26° from c": 2.15}, "birefringence_at_long_wavelengths": 0.088, "birefringence_at_589_nm": 0.106, "abbe_number": null, "onset_of_direct_absorption_at_1_per_μm_eV": 2.73, "onset_above_band_gap_eV": 0.01, "onset_of_direct_absorption_at_10_per_μm_eV": 3.14, "direct_absorption_at_589_nm_per_μm": 0, "efficiency_of_an_ideal_solar_cell_0.5_μm_thick_by_direct_absorption_percent": 8.0}, "structure": {"cell": {"a": 10.537, "b": 7.891, "c": 11.009, "beta": 91.38}, "sites": [["Rb", "2a", 0, 0, 0], ["Tl", "2c", 0, 0, 0.5], ["Tl", "4i", 0.4308, 0, 0.7443], ["Br", "4i", 0.3152, 0, 0.5353], ["Br", "4i", 0.3242, 0, 0.9533], ["Br", "8j", 0.0778, 0.2336, 0.7461]], "relaxed_in": "r²SCAN+rVV10", "starting_structure": "a calculated one from the Alexandria database"}, "ground_state": {"method": "r²SCAN+rVV10", "program": "dft", "energy_above_hull_meV_per_atom": 36, "magnetic_order": "none"}, "notes_on_the_results": {"notes": ["Every transition is moved up by 0.67 eV, which makes the least direct gap 2.73 eV, as in HSE06. That is also its band gap, to within 0.02 eV.", "The transition across r²SCAN+rVV10's least direct gap, at a point near k = (0.17, 0, 0.33), is weak: its Kane energy 2|p|²/m is 0.67 eV, as a mean over polarisations. The first transition at that point whose mean Kane energy is 1 eV or more lies 2.47 eV higher.", "Some polarisation reaches 1 per μm at 2.73 eV, and at 3.04 eV all of them do, a spread of 0.30 eV. The first polarisation lies at 43° from a and the last along b, 90° apart.", "Up to 10 eV, the mean ε₂, smoothed by 0.1 eV, has peaks of 2.6 at 3.8 eV, 3.1 at 5.4 eV, 3.0 at 6.7 eV and 4.0 at 8.6 eV.", "The mean index rises by 0.1475 from 656 to 486 nm, for an Abbe number of 7.3, which doesn't count, since the crystal absorbs at or near those wavelengths.", "Sunlight (AM1.5G) offers 3.8 mA/cm² above the band gap of 2.72 eV, of which a film 500 nm thick on a mirror, with no reflection at its front, absorbs 3.6. With only the radiative loss of a perfect absorber with that gap, a film's efficiency would be 8.0%.", "The remaining notes are on the crystal's structure and ground state.", "The crystal's relaxation moved far from the starting structure."]}, "run_times": {"this_property": ["HSE06 single point with band energies (12 atoms, 18 k-points, bands at 6 k-points): 15 s on 16 vCPUs (AMD EPYC).", "r²SCAN+rVV10 single point with independent-particle optics (12 atoms, 48 k-points, 24-point k-mesh for the optics, 129 bands, k·p interpolation between the k-points): 72 s on 4 vCPUs (Intel Xeon).", "r²SCAN+rVV10 single point with independent-particle optics (12 atoms, 48 k-points, 1 k-point for the optics, 26 empty bands): 39 s on 4 vCPUs (Intel Xeon).", "Together these used 11 vCPU-minutes."]}}